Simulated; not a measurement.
{"formula": "MnRh5Se8", "space_group": "F-43m", "property": "Bader charges", "method": {"name": "r²SCAN, with Bader's analysis of the density", "program": "our DFT code", "known_error": "In our tests on over 100 crystals, our DFT code's and VASP's mean charges of an element differed by 0.01 e in the median, and by about 0.3 e at most, in perchlorates, where our DFT code's match a calculation with all the electrons."}, "notes": ["Sites are numbered by element in the order of the structure's list, and are given only where an element's atoms differ by 0.05 e or more.", "A Bader charge is not an oxidation state: in a salt it's usually smaller, and in an alloy it also counts how the atoms share the space.", "Our own script averages the atoms' charges, and gives any maximum of the density on a bond between two like atoms of a non-metal or metalloid to those atoms.", "The remaining notes are on the crystal's structure and ground state.", "r²SCAN can choose the wrong magnetic order, or give one to a crystal that really has none."], "caution": "The crystal's structure or ground state is in some doubt; see the notes after the results.", "values": {"mean_charges_e": {"Mn": 1.06, "Rh": 0.33, "Se": -0.34}, "charges_of_unlike_sites_e": {"Rh1": 0.25, "Rh2": 0.35, "Se1": -0.24, "Se2": -0.44}, "mean_basin_volumes_Å3": {"Mn": 15.1, "Rh": 16.8, "Se": 23.1}}, "structure": {"cell": {"a": 10.426}, "sites": [["Mn", "4a", 0, 0, 0], ["Rh", "4c", 0.25, 0.25, 0.25], ["Rh", "16e", 0.6245, 0.6245, 0.6245], ["Se", "16e", 0.386, 0.386, 0.386], ["Se", "16e", 0.8633, 0.8633, 0.8633]], "relaxed_in": "r²SCAN", "starting_structure": "a calculated one from the Alexandria database"}, "ground_state": {"method": "r²SCAN", "program": "our DFT code", "energy_above_hull_meV_per_atom": 42, "magnetic_order": "ferrimagnetic"}, "notes_on_the_results": {"notes": ["The remaining notes are on the crystal's structure and ground state.", "Calculated moments can open a gap as narrow as this crystal's in one that is really a metal, as r²SCAN's do in TaSe₂, though a real gap may also be wider.", "The ground state leaves out spin–orbit coupling, which is strong on Rh, and can change or remove the moments, and with them the order and any gap."]}, "run_times": {"this_property": ["Our DFT code, r²SCAN single point with Bader charges (14 atoms, 5×5×5 k-mesh, spin-polarised): 85 s on 4 vCPUs (AMD EPYC)."]}}